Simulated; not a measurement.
{"formula": "ScZrN", "space_group": "P3m1", "property": "magnetic ground state among collinear orders", "method": {"name": "r²SCAN", "program": "dft", "known_error": "On metals with no moment on V to Ni or in an f shell in our tests, it told rightly whether a magnet has a net moment or is an antiferromagnet in 4 of 7, gave moments to 7 of 18 that have no magnetic order, and made weak magnets' moments several times too large. Its competing phases and elements may have used any of our builds. Put on one zero, their energies agreed within 0.13 meV per atom in nine of ten, but about one magnetic run in fifty ended in another state."}, "notes": ["The moments are spins alone, and a site's is that within a sphere whose radius is about 0.4 of its atom's shortest bond.", "The polarisation is averaged over about 0.1 eV.", "r²SCAN can give a metal moments that are too large, or that the real one lacks, and can choose the wrong order."], "caution": "Some of these results are doubtful; see the notes after them.", "values": {"magnetic_order": "ferromagnetic", "kind_of_order_is_decided_in_this_method": false, "net_moment_μB_per_formula_unit": 0.25, "magnetisation_T": 0.06, "site_moments_μB": {"Sc": 0.11, "Zr": -0.03}, "spin_polarisation_at_fermi_level_percent": 73, "list_of_orders": [{"order": "parallel spins", "energy_meV_per_magnetic_atom": 0}, {"order": "no moments", "energy_meV_per_magnetic_atom": 42}]}, "structure": {"cell": {"a": 3.243, "c": 5.351}, "sites": [["Sc", "1a", 0, 0, 0], ["Zr", "1b", "1/3", "2/3", 0.4634], ["N", "1c", "2/3", "1/3", 0.2241]], "relaxed_in": "r²SCAN", "starting_structure": "a calculated one from the Alexandria database"}, "ground_state": {"method": "r²SCAN", "program": "dft", "energy_above_hull_meV_per_atom": 101}, "notes_on_the_results": {"notes": ["A rougher run with slight opposed spins ended close enough in energy to parallel spins that those may not be the lowest, so the kind of order isn't decided.", "By their coarse meshes of k-points, the list's energies can be several meV off.", "This is the lowest state found from five collinear starts. The list's distances and energies, per Sc, are from rougher runs with fewer k-points, on the structure relaxed from parallel spins. With the two compared states relaxed and with the full k-points, the best other state lies 40 meV per Sc higher. One rougher run, whose opposed spins are slight within the atomic spheres, ended 8.8 meV per Sc above parallel spins, and isn't counted among the other states. So parallel spins may lead by less or not at all."]}}